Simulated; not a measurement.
{"material": "amorphous Ag₂₀Ge₁₂Si₁₁S₅₇", "nominal_atomic_percent": {"Ag": 20.0, "Ge": 12.0, "S": 57.0, "Si": 11.0}, "how_its_cells_were_made": "The learned potential PET-MAD-S 1.6 cooled 6 melts of about 100 atoms (starting temperature 1500 to 1800 K) at 17 to 20 K/ps, under 1 GPa and with its pressure corrected to DFT's, to 45% of their starting temperature, and then to 300 K in a few ps. VASP, in r²SCAN+rVV10 without spin, then relaxed each glass's atoms and volume at 0 K. The melts were cooled under a load, which was chosen to bring six trial glasses near their measured densities. So fast a quench leaves more disorder than a real glass has, and the composition may really crystallise or unmix.", "cell": "Number 5 of 6. One cell's values scatter about the glass's.", "atoms_in_the_cell": {"Ag": 20, "Ge": 12, "S": 57, "Si": 11}, "structure": {"method": "A learned potential's quench, last relaxed in r²SCAN+rVV10 by our DFT code.", "cubic_cell_side_angstrom": 13.067, "positions_angstrom": {"Ag": [[1.3, 11.87, 11.4], [12.07, 4.9, 4.05], [9.08, 8.32, 5.27], [8.35, 9.32, 2.54], [10.69, 6.86, 9.66], [12.24, 0.8, 1.09], [10.83, 10.07, 12.27], [5.88, 12.64, 7.24], [8.13, 5.83, 3.82], [0.82, 7.52, 12.09], [8.35, 12.28, 5.81], [3.79, 10.48, 4.7], [7.39, 3.48, 2.17], [6.85, 7.45, 12.13], [11.83, 11.28, 4.41], [6.51, 8.81, 7.84], [2.14, 4.11, 5.2], [4.26, 9.53, 0.23], [0.95, 1.12, 6.79], [8.51, 4.98, 9.92]], "Ge": [[5.23, 0.43, 11.38], [5.45, 0.92, 4.3], [8.18, 12.8, 2.26], [2.41, 0.87, 2.69], [0.14, 4.91, 12.37], [2.9, 10.43, 8.19], [10.24, 1.74, 4.51], [0.94, 10.29, 1.75], [10.38, 4.63, 6.9], [12.99, 11.19, 7.83], [9.57, 10.76, 9.14], [12.84, 6.95, 6.91]], "S": [[4.78, 10.48, 7.03], [3.18, 6.46, 2.11], [13.06, 6.56, 2.42], [0.82, 7.17, 9.38], [5.73, 3.94, 8.73], [6.93, 1.3, 5.83], [6.47, 5.77, 1.84], [3.08, 2.42, 6.93], [12.21, 2.43, 3.16], [3.44, 9.32, 10.04], [9.73, 7.21, 2.04], [1.89, 9.76, 12.89], [4.82, 4.4, 4.62], [1.84, 9.37, 3.59], [8.58, 10.27, 7.28], [12.25, 4.68, 10.16], [5.49, 3.51, 11.98], [6.89, 7.29, 5.58], [6.94, 7.03, 9.54], [3.2, 0.41, 12.39], [5.82, 11.4, 11.02], [10.12, 2.19, 11.66], [3.91, 3.67, 0.23], [11.97, 12.29, 12.18], [6.65, 9.4, 0.63], [11.35, 4.54, 0.63], [0.93, 2.07, 4.21], [9.14, 1.77, 2.36], [9.55, 3.21, 8.47], [4.82, 0.79, 9.22], [12.58, 4.52, 6.59], [6.61, 1.84, 12.46], [3.9, 6.22, 10.98], [1.89, 6.58, 5.45], [8.67, 9.6, 10.98], [8.4, 5.46, 12.4], [9.22, 11.39, 3.58], [11.47, 8.67, 4.79], [9.87, 6.69, 7.4], [0.6, 12.29, 2.64], [11.69, 9.98, 9.25], [8.54, 12.41, 0.05], [9.49, 4.04, 4.92], [11.83, 9.78, 1.58], [5.97, 12.69, 2.53], [5.27, 7.88, 4.39], [12.39, 1.32, 9.48], [12.02, 12.61, 6.51], [0.72, 2.66, 13.01], [3.45, 13.03, 4.66], [9.23, 12.86, 9.69], [11.29, 7.56, 11.94], [4.97, 2.86, 3.19], [1.69, 12.22, 8.92], [1.28, 9.69, 6.85], [2.34, 3.15, 10.12], [3.93, 6.7, 7.73]], "Si": [[5.19, 5.94, 9.27], [11.12, 2.98, 9.96], [10.2, 6.19, 0.04], [7.42, 10.8, 12.29], [2.86, 7.34, 9.46], [10.96, 0.43, 10.79], [4.98, 6.1, 3.24], [11.55, 8.06, 2.8], [1.75, 7.23, 3.49], [2.6, 2.48, 12.12], [3.95, 2.72, 8.79]]}}, "density": {"method": "The volume that VASP's r²SCAN+rVV10 gave after the learned potential's quench.", "known_error": "It was about 4% under the measured density in 32 chalcogenide glasses and films.", "g_per_cm3": 3.84}, "thermal_conductivity": {"method": "Calculated by the harmonic theory of Allen and Feldman, in r²SCAN+rVV10 without spin, by our plane-wave PAW DFT code. That relaxed the cell's atoms again at its volume, to 0.003 eV/Å, and found its force constants by perturbation theory, at 420 eV and Γ. They were interpolated to 4×4×4 wavevectors, with the long-ranged forces of the Born charges. A mode's diffusivity sums its couplings to the others by the heat flux, and we gave that sum's delta function a Gaussian's standard deviation of 0.61 meV, which is four spacings of the lower half of the modes. The modes have Bose–Einstein statistics, and the structure is frozen at every temperature. Anharmonicity, the long free paths of sound waves, any electrons' heat and a film's interfaces are left out.", "known_error": "It usually reads low, and it failed its check on changes. For about 35 chalcogenide glasses and films at room temperature, it gave a median of about 0.75 of the measured value, and 0.6 to 1.15 for eight in ten. Most bulk selenides read about 0.7, as did Ge₂Sb₂Te₅, the best-measured film, while one laboratory's films and two Te-rich glasses mostly read high. It followed the changes among bulk Ge–Ga–Se glasses, but among like tellurides it did worse than assuming none. Other temperatures are unchecked, and many such glasses soften or crystallise below 600 K.", "at_300_k_w_per_m_k": 0.225, "along_x_y_and_z_at_300_k_w_per_m_k": [0.243, 0.222, 0.21], "by_temperature_w_per_m_k": {"100 K": 0.179, "150 K": 0.202, "200 K": 0.214, "250 K": 0.22, "300 K": 0.225, "400 K": 0.229, "500 K": 0.232, "600 K": 0.233}}, "dielectric_response": {"method": "Perturbation theory in r²SCAN+rVV10 by our DFT code, on one shifted k-point, with the ions' part from the harmonic modes at Γ. One soft mode can dominate that part in a cell.", "known_error": "These weren't checked against measurements, and defect levels in a quenched cell's gap can inflate them. In 99 chalcogenide cells the electronic constant was a median 6% above that of a method in VASP, and the static one 9%.", "electronic_dielectric_constant": 6.25, "static_dielectric_constant": 11.2, "mean_born_charges_e": {"Ag": 1.03, "Ge": 2.69, "S": -1.47, "Si": 2.81}}, "run_times": ["r²SCAN+rVV10 relaxation, perturbation theory with a field and Allen–Feldman sums in our DFT code (100 atoms): 757 s on 16 vCPUs (AMD EPYC)."]}